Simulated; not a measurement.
{"formula": "ZrTe", "space_group": "Pnma", "property": "phonon-limited electrical resistivity", "method": {"name": "Harmonic phonons and their coupling to the electrons by linear response in r²SCAN, without spin–orbit coupling, and then the Boltzmann equation, whose result our own script scales to the converged plasma energy", "program": "dft", "known_error": "In our tests it gave 0.35 to 1.6 times the measured resistivities of 37 compounds, and typically 0.85 times."}, "notes": ["The mesh of phonons stands for a supercell 11 Å wide. The electrons' smearing of 0.4 eV, with which the phonons were calculated, can hide a weak charge-density wave. For the sums over the Fermi surface, the phonons and their coupling were interpolated onto a much denser mesh.", "The resistivity that is given without an axis is the inverse of the conductivity's mean over directions, the mean free path is a mean too, and the plasma energy a root mean square.", "In our tests on 20 superconductors, λ in r²SCAN was typically 1.5 times the value inferred from experiment.", "The remaining notes are on the crystal's structure and ground state.", "A real form can lie above another if it is made at high pressure or temperature. DFT can also misrank two forms, as r²SCAN puts rutile above anatase, and hcp Co above bcc."], "structure": {"cell": {"a": 7.438, "b": 3.812, "c": 6.993}, "sites": [["Zr", "4c", 0.0076, 0.25, 0.1876], ["Te", "4c", 0.2087, 0.25, 0.5752]], "relaxed_in": "r²SCAN", "starting_structure": "a measured one from the Crystallography Open Database"}, "values": {"resistivity_300K_microohm_cm": 81, "resistivity_by_axis_300K_microohm_cm": {"a": 73, "b": 70, "c": 110}, "resistivity_rise_300K_percent_per_K": 0.36, "resistivity_77K_microohm_cm": 14, "resistivity_of_8nm_wire_along_best_of_three_axes_300K_microohm_cm": 100, "current_weighted_mean_free_path_300K_nm": 6.1, "drude_lifetime_300K_fs": 15, "electronic_thermal_conductivity_by_wiedemann_franz_300K_W_per_m_K": 9.1, "plasma_energy_eV": 2.0, "plasma_energy_by_axis_eV": {"a": 2.1, "b": 2.2, "c": 1.6}, "root_mean_square_fermi_speed_1e6_m_per_s": 0.31, "states_of_both_spins_at_fermi_level_per_eV_per_atom": 0.39, "electron_phonon_coupling_lambda": 0.28, "transport_electron_phonon_coupling": 0.28, "phonon_energy_below_which_half_of_the_transport_coupling_lies_meV": 15, "phonon_energy_below_which_half_of_the_resistivity_at_77K_lies_meV": 12}, "ground_state": {"method": "r²SCAN", "program": "dft", "energy_above_hull_meV_per_atom": 25, "magnetic_order": "none"}, "notes_on_the_results": {"notes": ["In μΩ cm, the resistivity is 1207 times the transport coupling, λ_tr, over the square of the plasma energy in eV, times 0.97 for how fully 300 K excites the phonons, and times 0.97 for the rest: the current favours the states that scatter least, and the bands change within kT of the Fermi level. The rise with temperature and the value at 77 K are by Ziman's formula, which at 77 K lay 10 to 80% above the full Boltzmann equation in our tests.", "The wire is a square one along b, the best of three directions at right angles, whose walls scatter every electron diffusely. Wires in other directions may differ: in our two tests on cubic metals, they gave up to 7% more in NiAl, and about twice as much in ReO₃.", "The mean free path isn't scaled to the converged plasma energy, and its convergence with the mesh for the Fermi surface wasn't checked. With an eighth of the points on the mesh for the Fermi surface, the resistivity comes out 7% lower, and changes by up to 7% along single directions, and the wire's differs by 6%. That is usually mostly the coarser mesh's own error, and no error bar. The full mesh's density of states is within 3% of the converged one. The phonons' own mesh wasn't refined. At q = (0, 0.5, 0), q = (0, 0.5, 0.5), q = (0.5, 0, 0), q = (0.5, 0, 0.5), q = (0.5, 0.5, 0) and q = (0.5, 0.5, 0.5) in the reciprocal axes of the cell that is given, where a distortion would double the primitive cell, the phonons are merely interpolated, so an instability there could be missed.", "The remaining notes are on the crystal's structure and ground state.", "The crystal lies 25 meV per atom above another structure of this formula, a measured one (COD 1541211) in space group P-6m2."]}, "run_times": {"this_property": ["r²SCAN single point, 2 runs (8 atoms): 6 s (54 k-points) and 21 s (450 k-points) on 4 vCPUs (AMD EPYC).", "r²SCAN relaxation (8 atoms, 192 k-points, 2 steps): 8 s on 16 vCPUs (AMD EPYC).", "r²SCAN DFPT electron–phonon coupling with its ground state, Boltzmann resistivity and Eliashberg equations (8 atoms, 324 k-points, 12-point q-mesh, 6,144-point fine k- and q-mesh): 69 min on 60 vCPUs (Intel Xeon).", "Together these used 69 vCPU-hours."]}}